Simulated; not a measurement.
{"series": "Atoms on a site of Mo, beside a vacancy on a site of S, in monolayer MoS₂", "what_changes": "what is put in", "about": "These values are gathered from the members' own records, and the series may have further members that aren't given here. A pair of members is compared in the methods that have both. The methods disagree on it if two put it in opposite orders, each by more than any stated margin, and it's otherwise too close to tell if one is within that margin. Signs are counted likewise. A percentage is null where the mean size is within the margin. Agreement between methods doesn't show that they're right.", "quantities": [{"quantity": "the neutral defect's formation energy, with every element from its own phase, in eV", "methods_and_checks": ["Plane-wave DFT, of single defects or pairs in free-standing monolayers, in cells of 72 to 252 sites at Γ, with no spin–orbit coupling. Each charge's lowest shape and spin was searched for, and charged cells are corrected to a lone defect. HSE06, r²SCAN+rVV10 and rev-vdW-DF2 are relaxed on their own lattices. The screened hybrid, whose exact exchange follows the sheet's screening, is a single point on HSE06's structure. X_Y is X on a site of Y, v a vacancy, ad an adatom and i an interstitial. The levels missed their lab check, by about 15% of the gap against 12 that were measured on substrates, and ordered those no better than chance. HSE06's type of doping was right in 24 of 26 cases. No formation energy was checked against a measurement."], "members": [{"member": "v_Mo–v_S", "HSE06": 8.79, "r²SCAN+rVV10": 8.26, "rev-vdW-DF2": 7.93}, {"member": "Al_Mo–v_S", "HSE06": 4.89, "r²SCAN+rVV10": 4.7, "rev-vdW-DF2": 4.71}, {"member": "Si_Mo–v_S", "HSE06": 5.3, "r²SCAN+rVV10": 5.21, "rev-vdW-DF2": 5.26}, {"member": "Sc_Mo–v_S", "HSE06": 2.98, "r²SCAN+rVV10": 2.7, "rev-vdW-DF2": 2.82}, {"member": "Ti_Mo–v_S", "HSE06": 2.34, "r²SCAN+rVV10": 2.27, "rev-vdW-DF2": 2.36}, {"member": "V_Mo–v_S", "note": "Its reservoir is a metal that HSE06 suits poorly.", "HSE06": 2.76, "r²SCAN+rVV10": 2.86, "rev-vdW-DF2": 2.9}, {"member": "Cr_Mo–v_S", "note": "Its reservoir is a metal that HSE06 suits poorly. At the charge 0, r²SCAN+rVV10 has another shape or spin than HSE06, and rev-vdW-DF2 starts from that.", "HSE06": 4.18, "r²SCAN+rVV10": 3.81, "rev-vdW-DF2": 3.51}, {"member": "Fe_Mo–v_S", "note": "Its reservoir is a metal that HSE06 suits poorly. At the charge 0, r²SCAN+rVV10 has another shape or spin than HSE06, and rev-vdW-DF2 starts from that. ", "HSE06": 5.42, "r²SCAN+rVV10": 5.11, "rev-vdW-DF2": 4.41}, {"member": "Co_Mo–v_S", "note": "Its reservoir is a metal that HSE06 suits poorly.", "HSE06": 5.53, "r²SCAN+rVV10": 5.25, "rev-vdW-DF2": 4.95}, {"member": "Ni_Mo–v_S", "note": "Its reservoir is a metal that HSE06 suits poorly.", "HSE06": 5.72, "r²SCAN+rVV10": 5.56, "rev-vdW-DF2": 5.49}, {"member": "Cu_Mo–v_S", "HSE06": 7.34, "r²SCAN+rVV10": 7.03, "rev-vdW-DF2": 7.02}, {"member": "Zn_Mo–v_S", "HSE06": 6.99, "r²SCAN+rVV10": 6.68, "rev-vdW-DF2": 6.7}, {"member": "Y_Mo–v_S", "HSE06": 3.45, "r²SCAN+rVV10": 3.15, "rev-vdW-DF2": 3.27}, {"member": "Zr_Mo–v_S", "HSE06": 2.31, "r²SCAN+rVV10": 2.21, "rev-vdW-DF2": 2.37}, {"member": "Nb_Mo–v_S", "HSE06": 2.28, "r²SCAN+rVV10": 2.38, "rev-vdW-DF2": 2.47}, {"member": "Ru_Mo–v_S", "note": "Its reservoir is a metal that HSE06 suits poorly.", "HSE06": 4.04, "r²SCAN+rVV10": 4.35, "rev-vdW-DF2": 4.23}, {"member": "Pd_Mo–v_S", "note": "Its reservoir is a metal that HSE06 suits poorly.", "HSE06": 6.14, "r²SCAN+rVV10": 6.15, "rev-vdW-DF2": 5.97}, {"member": "Sn_Mo–v_S", "HSE06": 7.41, "r²SCAN+rVV10": 7.06, "rev-vdW-DF2": 6.9}, {"member": "Sb_Mo–v_S", "HSE06": 7.65, "r²SCAN+rVV10": 7.39, "rev-vdW-DF2": 7.2}, {"member": "Hf_Mo–v_S", "HSE06": 2.45, "r²SCAN+rVV10": 2.33, "rev-vdW-DF2": 2.5}, {"member": "Ta_Mo–v_S", "HSE06": 2.36, "r²SCAN+rVV10": 2.48, "rev-vdW-DF2": 2.55}, {"member": "W_Mo–v_S", "HSE06": 3.08, "r²SCAN+rVV10": 3.19, "rev-vdW-DF2": 3.01}, {"member": "Re_Mo–v_S", "note": "Its reservoir is a metal that HSE06 suits poorly.", "HSE06": 3.85, "r²SCAN+rVV10": 4.04, "rev-vdW-DF2": 3.93}, {"member": "Pt_Mo–v_S", "note": "Its reservoir is a metal that HSE06 suits poorly.", "HSE06": 5.87, "r²SCAN+rVV10": 5.98, "rev-vdW-DF2": 5.83}], "agreement": {"margin": 0.1, "all methods": {"on_each_member's_sign": {"agree": 24, "disagree": 0}, "on_each_pair's_order": {"agree": 258, "disagree": 6, "too_close_to_tell": 12}}, "r²SCAN+rVV10 against HSE06": {"on_each_member's_sign": {"agree": 24, "disagree": 0}, "on_each_pair's_order": {"agree": 259, "disagree": 3, "too_close_to_tell": 14}, "mean_difference": -0.124, "mean_absolute_difference_as_percent_of_the_mean_size": 4.5, "mean_absolute_difference_in_changes_between_members_as_percent_of_their_mean_size": 10.7}, "rev-vdW-DF2 against HSE06": {"on_each_member's_sign": {"agree": 24, "disagree": 0}, "on_each_pair's_order": {"agree": 260, "disagree": 5, "too_close_to_tell": 11}, "mean_difference": -0.202, "mean_absolute_difference_as_percent_of_the_mean_size": 5.9, "mean_absolute_difference_in_changes_between_members_as_percent_of_their_mean_size": 16.2}}}, {"quantity": "the (+1/0) level, in eV above the middle of each method's own gap"}, {"quantity": "the (0/-1) level, in eV above the middle of each method's own gap"}]}